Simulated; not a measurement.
{"formula": "FrBaPS4", "space_group": "Pnma", "property": "electric field gradients and quadrupole couplings", "method": {"name": "r²SCAN+rVV10", "program": "dft", "known_error": "In our tests on 74 crystals, 83 quadrupole couplings of various elements lay typically 10% from the measured ones, and within 25% four times in five, though small ones can be far off."}, "notes": ["The gradients are for atoms at rest. Vzz is the tensor's principal value of largest size. A coupling is the size of eQVzz/h, for the isotope's tabulated quadrupole moment Q (Stone, IAEA, INDC(NDS)-0833, 2021). A site's number counts its element's sites in the structure's order.", "We haven't compared a gradient at Fr with measurement, so the known error doesn't cover it.", "The values leave out spin–orbit coupling.", "The remaining notes are on the crystal's structure and ground state.", "Nearly all the compounds of Fr from which the hull is built are copies of like elements' compounds, so a missing competing phase is likelier than usual.", "The gap in r²SCAN+rVV10 is typically 20 to 30% too narrow, by our tests."], "structure": {"cell": {"a": 11.704, "b": 6.852, "c": 10.054}, "sites": [["Fr", "4c", 0.0645, 0.25, 0.1333], ["Ba", "4c", 0.152, 0.25, 0.5958], ["P", "4c", 0.3252, 0.25, 0.8808], ["S", "4c", 0.4107, 0.25, 0.0584], ["S", "4c", 0.433, 0.25, 0.7207], ["S", "8d", 0.2261, 0.0052, 0.8663]], "relaxed_in": "r²SCAN+rVV10", "starting_structure": "a guess, made by putting other elements into another crystal's structure, with its cell estimated from like compounds, by learned potentials and a fit to DFT's volumes"}, "values": {"sites": {"Fr": {"Vzz_1e21_V_per_m2": -13.2, "asymmetry": 0.69}, "Ba": {"Vzz_1e21_V_per_m2": -5.94, "asymmetry": 0.34, "isotope": "137Ba", "quadrupole_coupling_size_MHz": 33.9, "highest_NQR_line_MHz": 17.3}, "P": {"Vzz_1e21_V_per_m2": -0.163, "asymmetry": 0.57}, "S1": {"Vzz_1e21_V_per_m2": 17.9, "asymmetry": 0.05, "Vzz_axis": "towards a neighbouring P", "isotope": "33S", "quadrupole_coupling_size_MHz": 30.0, "highest_NQR_line_MHz": 15.0}, "S2": {"Vzz_1e21_V_per_m2": 18.3, "asymmetry": 0.25, "Vzz_axis": "towards a neighbouring P", "isotope": "33S", "quadrupole_coupling_size_MHz": 30.7, "highest_NQR_line_MHz": 15.5}, "S3": {"Vzz_1e21_V_per_m2": 18.1, "asymmetry": 0.15, "Vzz_axis": "towards a neighbouring P", "isotope": "33S", "quadrupole_coupling_size_MHz": 30.3, "highest_NQR_line_MHz": 15.2}}}, "ground_state": {"method": "r²SCAN+rVV10", "program": "dft", "energy_above_hull_meV_per_atom": 0, "magnetic_order": "none"}, "notes_on_the_results": {"notes": ["By Löwdin's projections, S1's p orbital along the axis of Vzz holds 1.21 electrons, and the two across it 1.73 each on average; S2's p orbital along the axis of Vzz holds 1.22 electrons, and the two across it 1.76 each on average; S3's p orbital along the axis of Vzz holds 1.21 electrons, and the two across it 1.75 each on average. These counts move charge from anions to cations, so they compare only between sites with like neighbours, and to about 0.03 electron. In our tests such counts followed large changes of a gradient, but not always those of about 10%."]}, "run_times": {"this_property": ["r²SCAN+rVV10 single point with electric field gradients (28 atoms, 54 k-points): 51 s on 16 vCPUs (Intel Xeon).", "r²SCAN+rVV10 single point (28 atoms, 54 k-points): 42 s on 16 vCPUs (Intel Xeon).", "Together these used 25 vCPU-minutes."]}}